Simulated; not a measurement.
{"series": "Ions by the loss of H from AsH₃₋ₙClₙ, in the gas", "what_changes": "the number of H ligands that Cl replaces, n", "about": "These values are gathered from the members' own records, and the series may have further members that aren't given here. A pair of members is compared in the methods that have both. The methods disagree on it if two put it in opposite orders, each by more than any stated margin, and it's otherwise too close to tell if one is within that margin. Signs are counted likewise. A percentage is null where the mean size is within the margin. Agreement between methods doesn't show that they're right.", "quantities": [{"quantity": "the threshold at 0 K of dissociative attachment, with the electron on what is lost, in eV", "methods_and_checks": ["A threshold is the least energy that an electron has to bring for the parts at rest, with no barrier or resonance calculated, and a negative one means that the step gives out energy. Single points in PySCF, in a triple-zeta basis with diffuse functions (quadruple zeta for CCSD(T)), on ωB97X-D3(BJ) structures, with a shared spin–orbit shift and, unless the value is vertical, zero-point energy. A member may never have been made. Each ion has the lowest form that any start reached. Other isomers weren't searched for, and may lie lower. Thresholds of attachment aren't checked against measurements."], "members": [{"member": "e⁻ + AsH3 → AsH2 + H⁻", "ωB97M-V": 2.33, "PBE0-D3(BJ)": 2.45, "r²SCAN-D4": 2.38, "B2GP-PLYP-D3(BJ)": 2.52, "CCSD(T)": 2.39}, {"member": "e⁻ + AsH2Cl → AsHCl + H⁻", "ωB97M-V": 2.15, "PBE0-D3(BJ)": 2.26, "r²SCAN-D4": 2.18, "B2GP-PLYP-D3(BJ)": 2.34, "CCSD(T)": 2.22}, {"member": "e⁻ + AsHCl2 → AsCl2 + H⁻", "ωB97M-V": 1.97, "PBE0-D3(BJ)": 2.07, "r²SCAN-D4": 1.98, "B2GP-PLYP-D3(BJ)": 2.16, "CCSD(T)": 2.06}], "agreement": {"margin": 0.05, "all methods": {"on_each_member's_sign": {"agree": 3, "disagree": 0}, "on_each_pair's_order": {"agree": 3, "disagree": 0}}, "PBE0-D3(BJ) against ωB97M-V": {"on_each_member's_sign": {"agree": 3, "disagree": 0}, "on_each_pair's_order": {"agree": 3, "disagree": 0}, "mean_difference": 0.11, "mean_absolute_difference_as_percent_of_the_mean_size": 5.1, "mean_absolute_difference_in_changes_between_members_as_percent_of_their_mean_size": 5.6}, "r²SCAN-D4 against ωB97M-V": {"on_each_member's_sign": {"agree": 3, "disagree": 0}, "on_each_pair's_order": {"agree": 3, "disagree": 0}, "mean_difference": 0.03, "mean_absolute_difference_as_percent_of_the_mean_size": 1.4, "mean_absolute_difference_in_changes_between_members_as_percent_of_their_mean_size": 11.1}, "B2GP-PLYP-D3(BJ) against ωB97M-V": {"on_each_member's_sign": {"agree": 3, "disagree": 0}, "on_each_pair's_order": {"agree": 3, "disagree": 0}, "mean_difference": 0.19, "mean_absolute_difference_as_percent_of_the_mean_size": 8.8, "mean_absolute_difference_in_changes_between_members_as_percent_of_their_mean_size": 0.0}, "CCSD(T) against ωB97M-V": {"on_each_member's_sign": {"agree": 3, "disagree": 0}, "on_each_pair's_order": {"agree": 3, "disagree": 0}, "mean_difference": 0.0733, "mean_absolute_difference_as_percent_of_the_mean_size": 3.4, "mean_absolute_difference_in_changes_between_members_as_percent_of_their_mean_size": 8.3}}}, {"quantity": "the threshold at 0 K of dissociative ionisation, in eV", "methods_and_checks": ["A threshold is the least energy that an electron has to bring for the parts at rest, with no barrier or resonance calculated, and a negative one means that the step gives out energy. Single points in PySCF, in a triple-zeta basis with diffuse functions (quadruple zeta for CCSD(T)), on ωB97X-D3(BJ) structures, with a shared spin–orbit shift and, unless the value is vertical, zero-point energy. A member may never have been made. Each ion has the lowest form that any start reached. Other isomers weren't searched for, and may lie lower. The check that follows covers only the members that are marked as within it. On 16 measured thresholds of dissociative ionisation (of halomethanes, three hydrides and three carbonyls), ωB97M-V is off by a mean of 0.25 eV (2.1%), which passes the limit of 3% that was set beforehand, as do its trends."], "members": [{"member": "e⁻ + AsH3 → AsH2⁺ + H + 2 e⁻", "note": "It's within the check.", "ωB97M-V": 12.41, "PBE0-D3(BJ)": 12.53, "r²SCAN-D4": 12.72, "B2GP-PLYP-D3(BJ)": 12.38, "CCSD(T)": 12.46}, {"member": "e⁻ + AsHCl2 → AsCl2⁺ + H + 2 e⁻", "ωB97M-V": 11.34, "PBE0-D3(BJ)": 11.32, "r²SCAN-D4": 11.32, "B2GP-PLYP-D3(BJ)": 11.27, "CCSD(T)": 11.39}], "agreement": {"margin": 0.05, "all methods": {"on_each_member's_sign": {"agree": 2, "disagree": 0}, "on_each_pair's_order": {"agree": 1, "disagree": 0}}, "PBE0-D3(BJ) against ωB97M-V": {"on_each_member's_sign": {"agree": 2, "disagree": 0}, "on_each_pair's_order": {"agree": 1, "disagree": 0}, "mean_difference": 0.05, "mean_absolute_difference_as_percent_of_the_mean_size": 0.6, "mean_absolute_difference_in_changes_between_members_as_percent_of_their_mean_size": 13.1}, "r²SCAN-D4 against ωB97M-V": {"on_each_member's_sign": {"agree": 2, "disagree": 0}, "on_each_pair's_order": {"agree": 1, "disagree": 0}, "mean_difference": 0.145, "mean_absolute_difference_as_percent_of_the_mean_size": 1.4, "mean_absolute_difference_in_changes_between_members_as_percent_of_their_mean_size": 30.8}, "B2GP-PLYP-D3(BJ) against ωB97M-V": {"on_each_member's_sign": {"agree": 2, "disagree": 0}, "on_each_pair's_order": {"agree": 1, "disagree": 0}, "mean_difference": -0.05, "mean_absolute_difference_as_percent_of_the_mean_size": 0.4, "mean_absolute_difference_in_changes_between_members_as_percent_of_their_mean_size": 3.7}, "CCSD(T) against ωB97M-V": {"on_each_member's_sign": {"agree": 2, "disagree": 0}, "on_each_pair's_order": {"agree": 1, "disagree": 0}, "mean_difference": 0.05, "mean_absolute_difference_as_percent_of_the_mean_size": 0.4, "mean_absolute_difference_in_changes_between_members_as_percent_of_their_mean_size": 0.0}}}, {"quantity": "the threshold at 0 K of dissociative attachment, with the electron on what remains, in eV", "methods_and_checks": ["A threshold is the least energy that an electron has to bring for the parts at rest, with no barrier or resonance calculated, and a negative one means that the step gives out energy. Single points in PySCF, in a triple-zeta basis with diffuse functions (quadruple zeta for CCSD(T)), on ωB97X-D3(BJ) structures, with a shared spin–orbit shift and, unless the value is vertical, zero-point energy. A member may never have been made. Each ion has the lowest form that any start reached. Other isomers weren't searched for, and may lie lower. Thresholds of attachment aren't checked against measurements."], "members": [{"member": "e⁻ + AsH3 → AsH2⁻ + H", "ωB97M-V": 1.91, "PBE0-D3(BJ)": 1.87, "r²SCAN-D4": 1.89, "B2GP-PLYP-D3(BJ)": 1.9, "CCSD(T)": 1.89}, {"member": "e⁻ + AsHCl2 → AsCl2⁻ + H", "note": "The methods disagree on the spin of AsCl2⁻: the triplet is lower in r²SCAN-D4, by up to 0.04 eV. The relaxed AsCl2⁻ is taken as the singlet in every method.", "ωB97M-V": 0.97, "PBE0-D3(BJ)": 0.99, "r²SCAN-D4": 1.05, "B2GP-PLYP-D3(BJ)": 0.96, "CCSD(T)": 0.99}], "agreement": {"margin": 0.05, "all methods": {"on_each_member's_sign": {"agree": 2, "disagree": 0}, "on_each_pair's_order": {"agree": 1, "disagree": 0}}, "PBE0-D3(BJ) against ωB97M-V": {"on_each_member's_sign": {"agree": 2, "disagree": 0}, "on_each_pair's_order": {"agree": 1, "disagree": 0}, "mean_difference": -0.01, "mean_absolute_difference_as_percent_of_the_mean_size": 2.1, "mean_absolute_difference_in_changes_between_members_as_percent_of_their_mean_size": 6.4}, "r²SCAN-D4 against ωB97M-V": {"on_each_member's_sign": {"agree": 2, "disagree": 0}, "on_each_pair's_order": {"agree": 1, "disagree": 0}, "mean_difference": 0.03, "mean_absolute_difference_as_percent_of_the_mean_size": 3.5, "mean_absolute_difference_in_changes_between_members_as_percent_of_their_mean_size": 10.6}, "B2GP-PLYP-D3(BJ) against ωB97M-V": {"on_each_member's_sign": {"agree": 2, "disagree": 0}, "on_each_pair's_order": {"agree": 1, "disagree": 0}, "mean_difference": -0.01, "mean_absolute_difference_as_percent_of_the_mean_size": 0.7, "mean_absolute_difference_in_changes_between_members_as_percent_of_their_mean_size": 0.0}, "CCSD(T) against ωB97M-V": {"on_each_member's_sign": {"agree": 2, "disagree": 0}, "on_each_pair's_order": {"agree": 1, "disagree": 0}, "mean_difference": 0.0, "mean_absolute_difference_as_percent_of_the_mean_size": 1.4, "mean_absolute_difference_in_changes_between_members_as_percent_of_their_mean_size": 4.3}}}]}